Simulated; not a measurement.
{"formula": "MgFe2", "space_group": "P6_3/mmc", "property": "Bader charges", "method": {"name": "r²SCAN, with Bader's analysis of the density", "program": "our DFT code", "known_error": "In our tests on over 100 crystals, our DFT code's and VASP's mean charges of an element differed by 0.01 e in the median, and by about 0.3 e at most, in perchlorates, where our DFT code's match a calculation with all the electrons."}, "notes": ["A Bader charge is not an oxidation state: in a salt it's usually smaller, and in an alloy it also counts how the atoms share the space.", "Our own script averages the atoms' charges, and gives any maximum of the density on a bond between two like atoms of a non-metal or metalloid to those atoms.", "Electrons between the atoms, as in an electride, count as an atom's unless the density has a maximum there.", "The remaining notes are on the crystal's structure and ground state.", "r²SCAN puts the magnetic metals Cr, Fe and Co too low in energy beside many of their compounds, so one that has been made can seem unstable, most of all where that element is among its competing phases.", "r²SCAN can give a metal moments that are too large, or that the real one lacks, and can choose the wrong order."], "caution": "The crystal's structure or ground state is in some doubt; see the notes after the results.", "structure": {"cell": {"a": 4.991, "c": 8.05}, "sites": [["Mg", "4f", "1/3", "2/3", 0.0608], ["Fe", "2a", 0, 0, 0], ["Fe", "6h", 0.8348, 0.6696, 0.25]], "relaxed_in": "r²SCAN", "starting_structure": "a calculated one from the Open Quantum Materials Database"}, "values": {"mean_charges_e": {"Mg": 1.55, "Fe": -0.78}, "mean_basin_volumes_Å3": {"Mg": 6.0, "Fe": 18.7}}, "ground_state": {"method": "r²SCAN", "program": "our DFT code", "energy_above_hull_meV_per_atom": 149, "magnetic_order": "ferromagnetic", "kind_of_order_is_decided_in_this_method": false}, "notes_on_the_results": {"notes": ["The remaining notes are on the crystal's structure and ground state.", "The magnetic order is undecided, since the lowest states are too close to rank with confidence."]}, "run_times": {"this_property": ["Our DFT code, r²SCAN single point with Bader charges (12 atoms, 600 k-points, spin-polarised): 13 s on 16 vCPUs (AMD EPYC)."]}}